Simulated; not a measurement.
{"formula": "AgAuZn", "space_group": "Imm2", "property": "orbital make-up of the electronic states", "method": {"name": "r²SCAN, with Löwdin's projections of the states", "program": "our DFT code", "known_error": "In our tests on 61 crystals, our DFT code and VASP agreed within 0.05 eV on a centre and 1 point on a share nine times in ten, but another choice of orbitals often changes a share by 10 to 60% of itself, and typically moves a centre by 0.1 eV, or by 0.3 for an early metal's d and 0.7 for a metal's p."}, "notes": ["Our DFT code projects the states on free atoms' orbitals, made orthogonal by Löwdin's method, and our own script averages over energy, so counts and shares are approximate.", "A shell's centre is the mean energy of the middle 80% of its filled states, over all its element's atoms, and its marks are the means around their 10% and 90% points. Its count includes its share of the bonds, so a formally empty shell has one too.", "In our tests against measurement (in arXiv:1505.05245 and arXiv:2007.11150), r²SCAN put the d states of Zn and Cd 1.6 to 3.2 eV too high.", "Energies are from the Fermi level, and states are counted down to −12 eV, or −17 for Zn 3d. A shell may have gaps between its marks, so its centre is a mean and needn't be a level. Weight in a distant band can pull a mark far out, and the centre too.", "Densities of states are of both spins, and are converged to about 5%, except beside narrow peaks and in dips. Those at the Fermi level are averaged over about 0.1 eV, so beside a steep edge they take in its tail.", "These states are calculated without spin–orbit coupling, which would split Au 5d."], "caution": "Some of these results are doubtful; see the notes after them.", "structure": {"cell": {"a": 3.02, "b": 3.394, "c": 9.488}, "sites": [["Ag", "2a", 0, 0, 0], ["Au", "2a", 0, 0, 0.3108], ["Zn", "2a", 0, 0, 0.6611]], "relaxed_in": "r²SCAN", "starting_structure": "a calculated one from the Alexandria database"}, "values": {"filled_shells": {"Ag 4d": {"electrons_per_atom": 9.9, "centre_eV": -5.05, "lower_mark_eV": -6.5, "upper_mark_eV": -3.6}, "Au 5d": {"electrons_per_atom": 9.8, "centre_eV": -4.79, "lower_mark_eV": -6.7, "upper_mark_eV": -3.4}, "Zn 3d": {"electrons_per_atom": 10.0, "centre_eV": -7.82, "lower_mark_eV": -8.1, "upper_mark_eV": -6.8}}, "states_at_the_fermi_level_per_eV_per_atom": 0.25, "mean_states_per_eV_per_atom_in_ranges_from_the_fermi_level": {"−1.5 to 0 eV": 0.27, "−0.3 to 0 eV": 0.26, "0 to 0.3 eV": 0.25, "0 to 1.5 eV": 0.23}, "shares_at_the_fermi_level_percent": {"Au 5d": 8, "Ag 4d": 5, "Zn 3d": 1, "the rest": 86}, "states_at_the_fermi_level_per_eV_per_atom_of_its_element": {"Ag 4d": 0.039, "Au 5d": 0.061, "Zn 3d": 0.005}}, "ground_state": {"method": "r²SCAN", "program": "our DFT code", "energy_above_hull_meV_per_atom": 43, "magnetic_order": "none"}, "notes_on_the_results": {"notes": ["Within 1.5 eV of the Fermi level the density of states, per eV and atom and averaged over about 0.1 eV, is highest (0.28) at −1.10 eV. Within 1.5 eV of the Fermi level it is lowest (0.21) at the upper end of that range.", "The rest of the states lies in shells that aren't named, such as most elements' outer s, or in no orbital, as between the atoms. At the Fermi level it is so large that the named shells are a poor description. Most metals' empty p shells aren't projected on, so their neighbours' counts and shares take in part of that weight.", "The remaining notes are on the crystal's structure and ground state.", "The crystal lies 43 meV per atom above another structure of this formula, one built by analogy with a form of CeAuZn, in space group P6_3/mmc."]}, "run_times": {"this_property": ["Our DFT code, r²SCAN single point with density of states (3 atoms, 12×12×12 k-mesh, 23×23×23 k-mesh for the density of states): 13 s on 16 vCPUs (AMD EPYC)."]}}